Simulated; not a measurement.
{"formula": "BaCo2B2", "space_group": "I4/mmm", "property": "barrier to an atom's migration", "of": {"atom": "B", "mechanism": "vacancy", "path": "the easiest that leads in all three directions"}, "method": {"name": "r²SCAN in a supercell, on paths from nudged elastic bands in the learned potential PET-MAD", "program": "The DFT code, with UPET 0.3.1 and ASE 3.30 for the paths", "known_error": ""}, "notes": ["The barrier is the least energy, above the lowest form of one isolated vacancy, at which the hops that were found join into one network in three directions. The energy to make the vacancy, its binding to other defects, and zero-point motion are left out.", "The supercell has 45 atoms and repeats every 9.6 Å, with the crystal's lattice held. The vacancy is neutral, since the crystal is a metal.", "The potential's own figures and the size corrections come from structures that the learned potential PET-MAD relaxed and DFT didn't. The potential was trained on r²SCAN.", "Each energy has its own size correction, for the strain between the defect and its periodic copies, which the potential finds in a cell of 270 atoms.", "The search follows a limited number of forms and hops, and can miss a lower path.", "Fixed settings of the search for hops, unless a run says otherwise: BFGS relaxes the defect's forms to 0.015 eV/Å or for 150 steps, whichever comes first. Each hop is first relaxed halfway along, in up to 5 of the roomiest ways past the atoms in between. Only hops that may bear on a barrier, and a few more, get a band, by one of those ways. Another way gets one only if its middle lies below that band's top, so a lower way can be missed. A band starts with 5 to 9 images between its ends, and has springs of 1 eV/Å² and the improved tangent. FIRE moves it to 0.3 eV/Å or for 25 steps, and then, with its top image climbing and looser limits for the others, to 0.04 eV/Å or for 80 steps. A band that passes a resting place is split there. A top image that hasn't settled is then moved on its own, by BFGS. A hop is given up if its ends relax to other places, if over 0.12 eV/Å is left on its top image, or if an atom jumps over 2.2 Å between images. In a larger cell BFGS relaxes each form and saddle to 0.01 eV/Å or for 110 steps, with a saddle kept from moving along its unstable mode, or along its band if none is found. It counts as lost there if its fastest atom's distance to one of its 4 nearest neighbours changes by over 0.3 Å. Any band still running 120 minutes into the search is stopped, and so is any relaxation at 180 minutes.", "Fixed settings of the denser bands in PET-MAD: up to 12 hops that still have no saddle, and may decide the easiest path or the barrier that was asked for, get such bands from two starts, and keep the lower. Those have 7 to 35 images between their ends, whatever number the run has set, and springs of 5 eV/Å². FIRE moves them whole for up to 250 steps, and only then do their top images climb, by BFGS. They are given up 220 minutes into the search, and in this potential the search's other two limits on time are 180 minutes longer than usual.", "Fixed settings of DFT's correction of a hop: it takes up to 10 quasi-Newton steps, which start from the potential's force constants and move no atom over 0.2 Å. They end once the next is predicted to change the energy by under 0.02 eV, or 0.06 after the last that is allowed, and that change is added. A saddle whose first forces reach 0.15 eV/Å (rms) is also tested by a step off it, if any step is left.", "The remaining notes are on the crystal's structure and ground state.", "r²SCAN puts the magnetic metals Cr, Fe and Co too low in energy beside many of their compounds, so one that has been made can seem unstable, most of all where that element is among its competing phases."], "caution": "Some of these results are doubtful; see the notes after them.", "structure": {"cell": {"a": 3.624, "c": 11.366}, "sites": [["Ba", "2a", 0, 0, 0], ["Co", "4d", 0, 0.5, 0.25], ["B", "4e", 0, 0, 0.3138]], "relaxed_in": "r²SCAN", "starting_structure": "a calculated one from the Alexandria database"}, "values": {"barrier_in_all_three_directions_eV": 5.74, "hops_calculated_in_DFT": [{"between": "two B sites", "length_Å": 5.57, "direction": "in the ac plane", "saddle_above_the_lowest_form_eV": 5.74}], "neighbours_of_the_moving_atom": {"at_the_limiting_saddle": "1 B at 1.68 Å", "nearest_other_atom_there": "Ba at 2.71 Å", "nearest_B_there_had_they_not_moved": "2.05 Å", "nearest_B_when_it_is_on_its_lattice_site": "4 at 2.94 Å"}, "size_correction_in_the_barrier_eV": -0.06, "by_the_learned_potential_alone": {"barrier_in_all_three_directions_eV": 5.46, "energies_along_the_limiting_hop_without_size_correction_eV": [0.03, 0.05, 0.12, 0.31, 0.7, 1.54, 2.8, 4.16, 5.1, 5.52, 5.47, 5.25, 5.02, 4.81, 4.53, 4.43, 4.39, 4.34, 4.42, 4.32, 3.88, 3.62, 3.74, 4.15, 3.93, 2.94, 1.67, 0.63, 0.12, 0.0], "limiting_hop_bows_by_Å": 2.0}}, "ground_state": {"method": "r²SCAN", "program": "dft", "energy_above_hull_meV_per_atom": 12, "magnetic_order": "none"}, "notes_on_the_results": {"notes": ["For the vacancy, DFT's energy is that of a structure which the potential relaxed and DFT didn't, since DFT's forces on it were already small. The path also needs 1 other kind of hop, with a lower saddle, which this calculation left to the potential. As the potential relaxes it, the path of the 5.74 eV hop bows 2.0 Å, so there may be other ways between its ends, which weren't followed.", "In the potential, and before any correction for the cell's size, the limiting hop has a resting place on the way, 1.90 eV below the saddle.", "On the potential's vacancy and saddle, r²SCAN found forces of 0.10 eV/Å (rms). Relaxing the saddle in r²SCAN moved atoms by up to 0.09 Å. That took 1 step for the saddle.", "Of 4 candidate hops, the potential has a finished band for 3. The search dropped 1 of the 4 beforehand, for lying over about 5 eV halfway or for sliding to another resting place. With no correction for the cell's size, it has the limiting hop's top at 5.52 eV. The lowest hops that this calculation left to the potential are one of 2.94 Å, with its top at 3.68 eV; one of 3.62 Å along a, at 3.70 eV.", "The easiest path, which crosses the crystal in the ab plane, takes 3.57 eV, by a calculation that rests partly on structures which only the potential relaxed.", "The potential's own barrier is rough, as any over 3 eV is, since a potential learns few cells that are so squeezed.", "In the supercell the potential has 3.68 eV for the saddle that limits its own easiest path, and on the same structures, with no atom moved, a second potential, PET-OMat, has 3.56 eV."]}, "run_times": {"this_property": ["The learned potential PET-MAD, relaxations and nudged elastic bands for a vacancy's hops, then single points of the smaller cell in PET-OMat (44 atoms, at least 3 paths, minima and saddles relaxed again with 269 atoms): 25 min on 16 vCPUs (AMD EPYC).", "The learned potential PET-MAD, finite-difference Hessian to precondition DFT's steps, 2 runs (44 atoms): 27 to 34 s each on 4 vCPUs (AMD EPYC).", "r²SCAN single point, 3 runs (44 atoms, 96 k-points): 46 to 92 s each on 16 vCPUs (Intel Xeon), summing to 3.6 min.", "Together these used 7.6 vCPU-hours."]}}